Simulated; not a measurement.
{"formula": "Tl2CeBiSe4", "space_group": "P2/m", "property": "a calculation that gave no result", "of": {"calculation": "an absorption spectrum", "settings": {"gap": "HSE06", "wavelength": 589, "thickness": 500}}, "method": {"name": "an absorption spectrum, for the crystal as relaxed in r²SCAN+rVV10", "program": "dft"}, "notes": ["The remaining notes are on the crystal's structure and ground state.", "r²SCAN leaves the 4f electron of trivalent Ce at the Fermi level, which can make an insulator a metal. A partly filled 4f shell has several states in r²SCAN, and a calculation can end in one that is up to 0.1 eV per atom above the lowest.", "The ground state leaves out spin–orbit coupling, which may narrow or close its gap.", "Beside the open 4f shell of trivalent Ce, Eu or Yb, the gap in r²SCAN+rVV10 usually opens at the 4f levels, and was 4 to 8 times too narrow in our tests on five oxides.", "r²SCAN+rVV10 can choose the wrong magnetic order, or give one to a crystal that really has none."], "caution": "The crystal's structure or ground state is in some doubt; see the notes after the results.", "structure": {"cell": {"a": 7.432, "b": 4.292, "c": 7.986, "beta": 108.1}, "sites": [["Tl", "1a", 0, 0, 0], ["Tl", "1e", 0.5, 0.5, 0], ["Ce", "1f", 0, 0.5, 0.5], ["Bi", "1g", 0.5, 0, 0.5], ["Se", "2m", 0.2395, 0, 0.715], ["Se", "2n", 0.2626, 0.5, 0.2841]], "relaxed_in": "r²SCAN+rVV10", "starting_structure": "a calculated one from the Alexandria database"}, "ground_state": {"method": "r²SCAN+rVV10", "program": "dft", "energy_above_hull_meV_per_atom": 4, "magnetic_order": "ferromagnetic", "kind_of_order_is_decided_in_this_method": false}, "notes_on_the_results": {"notes": ["The electrons settled in another state when the spectrum was calculated.", "The remaining notes are on the crystal's structure and ground state.", "The magnetic order is undecided, since the lowest states are too close to rank with confidence."]}, "run_times": {"this_calculation": ["r²SCAN+rVV10 single point with independent-particle optics, stopped by an error (8 atoms, 432 k-points, 55 empty bands, spin-polarised): 96 s on 16 vCPUs (AMD EPYC).", "r²SCAN+rVV10 single point with independent-particle optics (8 atoms, 432 k-points, 1 k-point for the optics, 24 empty bands, spin-polarised): 5.2 min on 16 vCPUs (AMD EPYC).", "Together these used 1.8 vCPU-hours."]}}